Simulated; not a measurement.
{"formula": "Sr2Sb2O5", "space_group": "Pnma", "property": "surface energy and band edges", "of": {"face": "(1 0 0)", "termination": "O, with 2 Sb at 0.65 Å beneath it as cut"}, "method": {"name": "r²SCAN on a slab, with HSE06 for the band edges that are marked so", "program": "dft", "known_error": "In our tests on ten faces, ionisation energies were on average 0.4 eV off in HSE06 and 0.8 in r²SCAN, and up to 1.1 and 1.7 too low (MgO), and seven faces' affinities 0.3 and 0.4 eV off on average, and up to 0.9 and 1.2; the surface energy is untested."}, "notes": ["The cut breaks 4.3 Sr–O (2.87 Å) bonds per nm², for the two new faces together.", "The slab is bare and stoichiometric. A learned potential (PET-OMat) chose its cut and starting positions, from which r²SCAN relaxed it, with its middle held. A reconstruction may have been missed.", "The values leave out spin–orbit coupling.", "The remaining notes are on the crystal's structure and ground state.", "The gap in r²SCAN is typically 20 to 30% too narrow, by our tests."], "values": {"surface_energy_J_per_m2": 0.16, "ionisation_energy_eV": 5.25, "electron_affinity_eV": 2.68, "ionisation_energy_hse06_eV": 5.56, "electron_affinity_hse06_eV": 2.47, "gap_at_face_eV": 2.57, "tensile_surface_stress_averaged_over_directions_N_per_m": 0.3, "outer_atoms_move_out_from_slab_middle_A": {"O": -0.21}}, "structure": {"cell": {"a": 14.174, "b": 6.091, "c": 7.637}, "sites": [["Sr", "4c", 0.0616, 0.25, 0.1245], ["Sr", "4c", 0.0702, 0.25, 0.6261], ["Sb", "4c", 0.3154, 0.25, 0.3777], ["Sb", "4c", 0.3207, 0.25, 0.8765], ["O", "4c", 0.2724, 0.25, 0.6286], ["O", "8d", 0.0864, 0.5181, 0.3693], ["O", "8d", 0.0915, 0.5183, 0.8806]], "relaxed_in": "r²SCAN", "starting_structure": "a guess, made by putting other elements into another crystal's structure, and relaxing or resizing it with learned potentials", "slab": {"atoms": 72, "thickness_A": 28.3, "surface_cell": {"a": 6.09, "b": 7.64, "gamma": 90.0}}}, "ground_state": {"method": "r²SCAN", "program": "dft", "energy_above_hull_meV_per_atom": 0, "magnetic_order": "none"}, "run_times": {"this_property": ["The learned potential PET-OMat, first guess at the structure, which DFT may not use (36 atoms): 8 s on 4 vCPUs (Intel Xeon).", "The learned potential PET-OMat, screening and relaxations of candidate slabs, 2 runs: 6.3 min (at most 200 atoms, 2 faces) and 10 min (at most 128 atoms, 12 faces) on 16 vCPUs (AMD EPYC).", "r²SCAN relaxation in a fixed cell, 2 runs (9 k-points, cell with vacuum): 21 s (36 atoms, 6 steps) and 29 s (72 atoms, 5 steps) on 16 vCPUs.", "r²SCAN single point, 3 runs (36 atoms): from 15 s (4 k-points, cell with vacuum) to 41 s (12 k-points, cell with vacuum) on 4 vCPUs (AMD EPYC), summing to 82 s.", "r²SCAN single point (72 atoms, 12 k-points, cell with vacuum): 27 s on 16 vCPUs (AMD EPYC).", "r²SCAN single point with band energies (72 atoms, 12 k-points, bands at 16 k-points, cell with vacuum): 1.9 min on 16 vCPUs (Intel Xeon).", "r²SCAN single point with band energies (36 atoms, 18 k-points, bands at 1 k-point): 17 s on 4 vCPUs (AMD EPYC).", "HSE06 single point with band energies (36 atoms, 18 k-points, bands at 2 k-points): 27 s on 32 vCPUs (AMD EPYC).", "HSE06 single point (36 atoms, 4 k-points, cell with vacuum): 37 s on 16 vCPUs (Intel Xeon).", "Together these used 5.7 vCPU-hours."]}}